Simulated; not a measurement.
{"formula": "SrZr(PO4)2", "space_group": "P-1", "property": "point defect", "of": {"defect": "Zr vacancy"}, "method": {"name": "r²SCAN supercell at one k-point, searched from several starting structures in PBEsol, corrected for its size, and set against HSE06's band edges", "program": "VASP 6.6.1, with our DFT code for the band edges and the permittivity, and pydefect 0.10.1 for the correction"}, "notes": ["Charges from +4 to −4 were calculated, in a supercell of 96 atoms whose images lie 10.8 Å apart. There, at one mean-value k-point, away from Γ, VASP relaxed 90 defect structures with PBEsol, and then, with r²SCAN, the best at each charge that the defect held. A relaxation stops, often at its first step in the second functional, once it is predicted to gain under 4 meV more in the first or 8 meV in the second, and that gain is counted. One that runs out of steps may have up to 50 meV left. The size correction (after Kumagai and Oba) uses a static permittivity of 8.6 to 11.8 by axis.", "Only the nearest neighbours are listed, so longer bonds may be left out.", "The remaining notes are on the crystal's structure and ground state.", "The gap in r²SCAN is typically 20 to 30% too narrow, by our tests."], "caution": "Some of these results are doubtful; see the notes after them.", "values": {"stable_charges": null, "transition_levels": null, "formation_energy_with_fermi_level_at_valence_band_top_eV": null, "formation_energy_with_fermi_level_in_mid_gap_eV": null}, "structure": {"cell": {"a": 5.143, "b": 7.753, "c": 7.911, "alpha": 92.6, "beta": 95.97, "gamma": 90.35}, "sites": [["Sr", "2i", 0.1988, 0.0241, 0.2705], ["Zr", "2i", 0.1614, 0.5268, 0.2224], ["P", "2i", 0.2847, 0.2492, 0.872], ["P", "2i", 0.2995, 0.7098, 0.6251], ["O", "2i", 0.0617, 0.6858, 0.7281], ["O", "2i", 0.0878, 0.2574, 0.7091], ["O", "2i", 0.192, 0.4175, 0.9663], ["O", "2i", 0.2387, 0.0872, 0.961], ["O", "2i", 0.2697, 0.5803, 0.4732], ["O", "2i", 0.3105, 0.8971, 0.5778], ["O", "2i", 0.4301, 0.7266, 0.1679], ["O", "2i", 0.4518, 0.3335, 0.2594]], "relaxed_in": "r²SCAN", "starting_structure": "a calculated one from the Materials Project"}, "ground_state": {"method": "r²SCAN", "program": "our DFT code", "energy_above_hull_meV_per_atom": 5, "magnetic_order": "none"}, "notes_on_the_results": {"notes": ["The band edges are HSE06's, by our DFT code, 6.1 eV apart. Aligned by the mean electrostatic potential, HSE06's valence-band top lies 0.82 eV below r²SCAN's, and its conduction-band bottom 0.43 eV above r²SCAN's, whose gap is 4.85 eV with the supercell's settings. Unless it is said below, a deep level stays put while those edges move, so its depth changes by that edge's shift.", "The defect's levels aren't settled, since at a charge of 0 a run didn't finish or didn't settle.", "The study goes on without counting those runs of the defect, so none of the numbers below is settled. As the Fermi level rises through the gap, the defect's charge goes from +3 to +1, then 0, then −2, then −3, then −4. (+3/+1) lies 0.36 eV above the valence-band top and 5.74 eV below the conduction-band bottom. It takes more than one electron at once (negative U), and there the charge +2 lies 0.33 eV higher. (+1/0) lies 1.43 eV above the valence-band top and 4.66 eV below the conduction-band bottom. (0/−2) lies 1.91 eV above the valence-band top and 4.18 eV below the conduction-band bottom. It takes more than one electron at once, but there the charge −1 lies 0.10 eV higher, so near that a negative U isn't shown. (−2/−3) lies 2.97 eV above the valence-band top and 3.13 eV below the conduction-band bottom. (−3/−4) lies 3.12 eV above the valence-band top and 2.98 eV below the conduction-band bottom.", "At a charge of −4, its 7 nearest O (at first 2.03 to 2.29 Å away) move by up to 0.5 Å outwards. At a charge of −3, with one unpaired electron and 80% of the atoms' spin on two O, its 7 nearest O (at first 2.03 to 2.29 Å away) move by up to 0.5 Å outwards and 0.2 Å inwards. At a charge of −2, one O atom nearby moves 1.3 Å away from the site, and then has 1 P at 1.53 Å and 1 Zr at 2.12 Å, while 5 other O atoms move 0.7 to 1.0 Å, and two O have formed a bond of 1.49 Å. At a charge of 0, one O atom nearby moves 2.0 Å, and then has 1 P at 1.48 Å, while one other O atom moves 1.5 Å towards the site, and 4 atoms have between them formed 2 O–O bonds of 1.50 Å. At a charge of +1, with one unpaired electron and 89% of the atoms' spin on two O, one O atom nearby moves 2.1 Å, and then has 1 P at 1.48 Å, while one other O atom moves 1.5 Å towards the site, and 4 atoms have between them formed 2 O–O bonds of 1.49 Å.", "Formation energy, not settled: 5.56 eV with the Fermi level in mid-gap (5.76 eV at the valence-band top and −6.56 eV at the conduction-band bottom), under the conditions of growth that favour the defect most, with a chemical potential, counted from the element at 0 K, of −9.18 eV for Zr, in equilibrium with O₂ gas at 1000 K and 1 bar, solid Sr₃(PO₄)₂ from the Materials Project, solid SrZr₄(PO₄)₆ from the Materials Project and solid Sr₂P₂O₇ from the Materials Project. Under the conditions that favour it least, it costs 5.07 eV more. Where the energy is below zero, the defect would form until it had moved the Fermi level. These energies put the crystal 5 meV per atom above its competing phases of other formulas, which is within the functional's error, so it is taken as level with them, which narrows the chemical potentials' range or fixes them.", "At a charge of −4 the defect can capture a hole from the valence-band top, which frees 3.12 eV. Its luminescence isn't settled, since its levels aren't, so these numbers are only for information. The atoms then move, by 3.5 amu^½ Å in mass-weighted distance, and give 0.87 eV to phonons, so the emission peaks at 2.25 eV. Of that relaxation, 0.36 eV is the correction for the cell's size, mostly for the ions' polarisation beyond it. The motion and its forces are only those within the cell. By the forces that set off that motion, the phonons' mean energy is 65 meV, and so the Huang–Rhys factor is 13. That makes the band 0.56 eV wide at half its height in the cold, and 0.61 eV at 300 K. The two states' parabolas cross 1.4 eV up, which is the classical barrier to capture without light. Any error in HSE06's gap passes into these energies.", "At a charge of +4, +2, +1, 0, −1, −2, −3 and −4 at least one starting structure didn't settle, or rearranged the whole cell, and is left out. At a charge of −2 or above, the vacancy's holes can bond the anions around it in many ways. So further starting structures brought those anions together, or moved one towards the empty site. The most promising new structures, if any, were also relaxed in r²SCAN, and count where it finds them clearly lower. A still lower one isn't ruled out."], "on_the_method": {"known_error": "This sort of defect wasn't checked systematically, but donors' levels deeper than 0.1 eV were 0.4 eV from measured ones on average, and anion vacancies' 0.6 eV; formation energies were 0.5 eV off for Schottky and Frenkel pairs, nearly all in halides, and a like calculation of neutral oxygen vacancies was 0.8 eV off."}}, "run_times": {"this_property": ["Our DFT code, r²SCAN single point (24 atoms, 36 k-points): 18 s on 4 vCPUs (Intel Xeon).", "Our DFT code, HSE06 single point with band energies (24 atoms, 16 k-points, bands at 2 k-points): 95 s on 16 vCPUs (AMD EPYC).", "Our DFT code, r²SCAN single point with band energies (24 atoms, 64 k-points, bands at 4 k-points): 11 s on 16 vCPUs (AMD EPYC).", "Our DFT code, r²SCAN DFPT Γ-point phonons, permittivity and Born charges with their ground state (24 atoms, 36 k-points, further k-points of its own for the field's response): 63 s on 16 vCPUs (AMD EPYC).", "pydefect, finite-size charge corrections, 78 runs: 2 to 4 s each on 4 vCPUs, summing to 3.1 min.", "Its runs, timed or not, include those on the perfect crystal, and any on an element, but not those behind its hull of competing phases."]}}